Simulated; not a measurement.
{"material": "A free film of antipolar orthorhombic (Pbca) Hf0.5Zr0.5O2 with (011) faces, 7 layers of cations thick, at its crystal's own lattice, bare", "series": ["A free film of antipolar orthorhombic (Pbca) Hf0.5Zr0.5O2 with (011) faces, at its crystal's own lattice, bare. What changes is the thickness.", "A free film of Hf0.5Zr0.5O2 with faces that come from the fluorite cube's {110}, 7 layers of cations thick, at its crystal's own lattice, bare. What changes is the phase and its face.", "A free film of a compound in the phase antipolar orthorhombic (Pbca) with (011) faces, 7 layers of cations thick, at its crystal's own lattice, bare. What changes is the compound."], "method": "Plane-wave PAW DFT in VASP 6.6.1, with static nuclei and a 600 eV cutoff, on a neutral periodic film of Zr14Hf14O56 with 14 Å of vacuum and a dipole correction. It was cut from the crystal's r²SCAN+rVV10 structure (indexed on a cell of 10.023, 5.238 and 5.063 Å at 90.0°, 90.0° and 90.0°), with a face of 7.286 × 10.023 Å at 90.0°. Hf and Zr fill alternate planes, which cross the film. Energies are on a 1×1 k-mesh that is shifted off Γ. Levels are on a 2×2 one with Γ, which can miss a band's edge, and so are HSE06's energies, as differences from r²SCAN+rVV10's. One-shot HSE06 is HSE06's energy and levels on r²SCAN+rVV10's orbitals, without self-consistency. There is no vibrational energy, substrate or electrode. The learned potential PET-MAD, with an electrostatic term of ours, relaxed 2857 arrangements of a face on 5 cuts of the crystal, with the inside held, and then 71 whole films. It also relaxed 20 starts made from the forms that like films take at another thickness or strain, in a smaller cell or in a like compound, or from its own with Hf and Zr exchanged. With steps from PET-MAD, r²SCAN+rVV10 relaxed 8 structures, and this is the lowest that keeps the phase. The others ended +0.36, +0.53, +0.54, +1.45, +1.61, +1.63 and +1.89 eV from it. No larger cell was searched, and no other phase unless this film or a like one fell into it. Every atom was free, with no symmetry. The other functionals' values are single points on that structure and on its crystal's. By our own marks, a film keeps its phase if at most a twentieth of its middle layers' bonds break, as few are new, and as vectors they lie within 0.35 Å of the crystal's on average. A bond that moves by over 1.2 Å counts as broken.", "known_errors": ["r²SCAN+rVV10's bare surface energies, as means over Wulff shapes, against 17 measured on oxides, nearly all by calorimetry on powders: 28% off on average (our mark is 25%), and 7 are too large in size; the changes between them are 79% off (mark 50%), and 37 of 49 go the right way. This missed our marks. The measurements disagree too: monoclinic ZrO2 has 3.45 J/m² by its heat of solution (Radha et al., 2009), and 1.93 by that of adsorbing water (Drazin and Castro, 2015).", "r²SCAN+rVV10's shifts of the outer atoms, against 18 from diffraction on TiO2, Al2O3, MgO and ZnO: 64% off on average (our mark is 40%), and 12 are too large in size; 16 of 18 have the right sign. This missed our marks.", "The crystals' ionisation energies in HSE06, one-shot or self-consistent, against 9 from photoemission on oxides and GaN: 7% off on average (our mark is 10%), and 3 are too large in size; the changes between them are 71% off (mark 50%), and 24 of 27 go the right way. This missed our marks.", "A search with twice the effort, from another seed, found a lower form, by over 0.02 J/m², in 0 of 40 bare films that keep their phase. The largest gain was 0.00 J/m², or 0% of their mean surface energy.", "The records give the forms so found, but a film with no such start may have missed as much.", "In PBEsol, Quantum ESPRESSO's energies for each area differ from VASP's by 1.1% on average, in 82 of our bare films.", "On average over the 306 of our bare Hf0.5Zr0.5O2 films that had both, one-shot HSE06 differs from self-consistent HSE06 by 0.2% in the energy for each area, +0.05 eV (+0.6%) in the ionisation energy and +0.13 eV (+2.4%) in the gap."], "doubts": ["It was cut through a plane of cations, which left at least one face grooved or stepped, with its outer plane only partly filled. Its layers here are equal groups of cations in order of their heights as cut, and one may span two planes."], "thickness_at_the_crystal's_density_nm": 1.27, "r²SCAN+rVV10_phase": "Of the 126 bonds that its middle has as cut, it has broken 0, and it has made 0 new. As vectors they lie 0.10 Å from the crystal's. The coordination there is 6.8. So it keeps its phase.", "energies": {"about": "The film's energy over that of its crystal, for the area of its two faces, so it's their mean.", "surface_energy_J_per_m2": {"r²SCAN+rVV10": 1.896, "r²SCAN": 1.622, "PBEsol": 1.521, "LDA": 1.78, "one-shot HSE06": 1.476, "spread_as_percent_of_the_main_value": 22}, "the_compound's_usual_phase": "monoclinic (P2₁/c)", "the_film's_energy_over_that_phase's_crystal_meV_per_cation": {"r²SCAN+rVV10": 639.0, "r²SCAN": 568.8, "PBEsol": 535.9, "LDA": 606.3, "one-shot HSE06": 535.2}, "its_own_crystal's_part_of_that_meV_per_cation": {"r²SCAN+rVV10": 21.6, "r²SCAN": 40.9, "PBEsol": 40.9, "LDA": 26.8, "one-shot HSE06": 54.8}}, "r²SCAN+rVV10_stress": {"about": "The film's stress beyond its crystal's, as the mean of its two faces. It's positive where a face would shrink, and x is along the cell's first axis.", "surface_stress_N_per_m": {"xx": 2.95, "yy": 0.3, "xy": -0.05}}, "levels_eV": {"the_top's_vacuum_over_the_bottom's": {"r²SCAN+rVV10": -0.13, "r²SCAN": -0.13, "PBEsol": -0.11, "LDA": -0.11}, "about_the_edges": "Against the vacuum beside each face. The film's own edges are its last filled and first empty levels, wherever in the film they lie. The crystal's edges are those of the bulk, placed by the mean potential at the middle layers' cations, so they leave out surface states and confinement.", "the_film's_own_edges": {"r²SCAN+rVV10": {"top": {"ionisation_energy": 6.63, "electron_affinity": 2.65}, "bottom": {"ionisation_energy": 6.76, "electron_affinity": 2.78}, "gap": 3.98}, "one-shot HSE06": {"top": {"ionisation_energy": 7.39, "electron_affinity": 2.2}, "bottom": {"ionisation_energy": 7.52, "electron_affinity": 2.33}, "gap": 5.19}}, "the_crystal's_edges": {"r²SCAN+rVV10": {"top": {"ionisation_energy": 7.09, "electron_affinity": 2.62}, "bottom": {"ionisation_energy": 7.21, "electron_affinity": 2.75}, "gap": 4.47}, "one-shot HSE06": {"top": {"ionisation_energy": 7.84, "electron_affinity": 2.16}, "bottom": {"ionisation_energy": 7.97, "electron_affinity": 2.28}, "gap": 5.68}}}, "r²SCAN+rVV10_structure": {"about": "Coordinations are Hoppe's effective ones, with their weighted bond lengths. An anion's charge is Bader's, with its hydrogens'. A face's anions are those down to 1.2 Å under its outer layer of cations.", "space_group_within_0.05_A": "P1", "its_cut_leaves_two_like_faces": true, "the_crystal": {"coordination": 6.9, "bond_A": 2.141, "bader_charge_e": 2.67, "anions": ["8 O on 3 cations at 2.11 Å, -1.33 e", "8 O on 4 cations at 2.18 Å, -1.34 e"]}, "layers_of_cations_from_the_top": {"coordination": [5.1, 6.3, 6.8, 6.8, 6.8, 6.3, 5.1], "bond_A": [2.072, 2.119, 2.138, 2.139, 2.139, 2.118, 2.082], "bader_charge_e": [2.6, 2.64, 2.67, 2.67, 2.67, 2.64, 2.61]}, "each_face's_anions_and_any_foreign_ones_inside": {"top": ["4 O on 2 cations at 2.00 Å, -1.27 e", "5 O on 3 cations at 2.15 Å, -1.32 e", "2 O on 4 cations at 2.15 Å, -1.34 e"], "bottom": ["4 O on 2 cations at 1.99 Å, -1.26 e", "5 O on 3 cations at 2.14 Å, -1.33 e", "2 O on 4 cations at 2.17 Å, -1.34 e"]}, "cell_A": [[7.286, 0.0, 0.0], [0.0, 10.023, 0.0], [0.0, 0.0, 28.5]], "fractional_positions": {"O": "0.0138 0.3314 0.7544; 0.5264 0.5039 0.7246; 0.3987 0.2273 0.7219; 0.9706 0.5582 0.7168; 0.7598 0.2251 0.6917; 0.2347 0.0357 0.6607; 0.2580 0.5214 0.6605; 0.7301 0.9970 0.6600; 0.1188 0.2986 0.6587; 0.3898 0.7857 0.6580; 0.7527 0.4744 0.6549; 0.7559 0.7230 0.6374; 0.4946 0.2876 0.6250; 0.9927 0.9757 0.5989; 0.4881 0.0265 0.5978; 0.1162 0.7152 0.5951; 0.4860 0.5243 0.5948; 0.8721 0.2107 0.5946; 0.9902 0.4779 0.5916; 0.4912 0.7915 0.5653; 0.2328 0.2130 0.5621; 0.2428 0.4795 0.5331; 0.7387 0.5241 0.5329; 0.8564 0.7905 0.5325; 0.2246 0.9751 0.5321; 0.7281 0.0245 0.5316; 0.6024 0.2902 0.5304; 0.9717 0.2877 0.5009; 0.2311 0.7101 0.4987; 0.9803 0.0242 0.4691; 0.4810 0.9753 0.4691; 0.6026 0.7129 0.4679; 0.9652 0.5205 0.4672; 0.3469 0.2057 0.4668; 0.4727 0.4754 0.4660; 0.9682 0.7887 0.4377; 0.7118 0.2102 0.4350; 0.2199 0.5225 0.4078; 0.7243 0.4763 0.4046; 0.3304 0.7850 0.4045; 0.7157 0.9733 0.4033; 0.0897 0.2860 0.4031; 0.2162 0.0232 0.4019; 0.7080 0.7106 0.3726; 0.4506 0.2780 0.3665; 0.4523 0.5296 0.3449; 0.8086 0.2108 0.3412; 0.4710 0.0040 0.3409; 0.0756 0.7064 0.3399; 0.9747 0.9664 0.3396; 0.9588 0.4745 0.3368; 0.4291 0.7762 0.3060; 0.2821 0.4138 0.2826; 0.7983 0.7847 0.2756; 0.6920 0.5059 0.2753; 0.1710 0.6417 0.2456", "Hf": "0.7825 0.4048 0.7219; 0.5053 0.1277 0.6667; 0.5134 0.6121 0.6614; 0.2651 0.8901 0.6060; 0.2594 0.3840 0.5994; 0.0002 0.1107 0.5367; 0.0051 0.6209 0.5339; 0.7467 0.8882 0.4731; 0.7394 0.3806 0.4720; 0.4861 0.6174 0.4109; 0.4879 0.1076 0.4057; 0.2303 0.3928 0.3499; 0.2362 0.8795 0.3463; 0.9467 0.6247 0.2825", "Zr": "0.2342 0.3805 0.7190; 0.9695 0.1194 0.6544; 0.9836 0.6070 0.6495; 0.7181 0.8917 0.5955; 0.7228 0.3818 0.5881; 0.4609 0.1127 0.5274; 0.4693 0.6207 0.5273; 0.2036 0.3777 0.4655; 0.2064 0.8894 0.4639; 0.9495 0.6178 0.4003; 0.9425 0.1098 0.3942; 0.6939 0.3856 0.3377; 0.6970 0.8766 0.3325; 0.4160 0.5911 0.2757"}}, "run_times": ["a crystal's r²SCAN+rVV10 relaxation in VASP, with steps from PET-MAD, 2 runs (12 to 24 atoms): 255 to 776 s each on 16 vCPUs (AMD EPYC).", "a search of the faces with the learned potential PET-MAD, 6 runs (84 atoms): 379 to 1,035 s each on 16 vCPUs (AMD EPYC, Intel Xeon).", "a film's r²SCAN+rVV10 relaxation in VASP, with steps from PET-MAD, 9 runs (84 atoms): 647 to 2,208 s each on 16 vCPUs (AMD EPYC, Intel Xeon).", "relaxations with the learned potential PET-MAD, 3 runs (84 atoms): 54 to 127 s each on 8 vCPUs (AMD EPYC, Intel Xeon).", "a film's single points in VASP, in r²SCAN+rVV10, r²SCAN, PBEsol and the LDA, with Bader's charges by critic2 (84 atoms): 1,626 s on 16 vCPUs (Intel Xeon).", "a film's one-shot HSE06 single point in VASP, after one in r²SCAN+rVV10 (84 atoms): 1,972 s on 32 vCPUs (Intel Xeon).", "a crystal's single points in VASP, in r²SCAN+rVV10, r²SCAN, PBEsol and the LDA, with Bader's charges by critic2 (24 atoms): 464 s on 8 vCPUs (AMD EPYC).", "a crystal's one-shot HSE06 single point in VASP, after one in r²SCAN+rVV10, 2 runs (24 atoms): 281 to 757 s each on 16 vCPUs (AMD EPYC, Intel Xeon).", "a crystal's single points in VASP, in r²SCAN+rVV10, r²SCAN, PBEsol and the LDA, with Bader's charges by critic2, 2 runs (12 to 24 atoms): 322 to 505 s each on 16 vCPUs (AMD EPYC).", "a crystal's one-shot HSE06 single point in VASP, after one in r²SCAN+rVV10 (12 atoms): 210 s on 8 vCPUs (AMD EPYC)."]}